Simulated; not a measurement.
{"formula": "Nb14WAu", "space_group": "Cmmm", "property": "Bader charges", "method": {"name": "r²SCAN, with Bader's analysis of the density", "program": "our DFT code", "known_error": "In our tests on over 100 crystals, our DFT code's and VASP's mean charges of an element differed by 0.01 e in the median, and by about 0.3 e at most, in perchlorates, where our DFT code's match a calculation with all the electrons."}, "notes": ["Sites are numbered by element in the order of the structure's list, and are given only where an element's atoms differ by 0.05 e or more.", "A Bader charge is not an oxidation state: in a salt it's usually smaller, and in an alloy it also counts how the atoms share the space.", "Our own script averages the atoms' charges, and gives any maximum of the density on a bond between two like atoms of a non-metal or metalloid to those atoms.", "Electrons between the atoms, as in an electride, count as an atom's unless the density has a maximum there.", "The values leave out spin–orbit coupling."], "structure": {"cell": {"a": 6.592, "b": 9.441, "c": 9.126}, "sites": [["Nb", "2a", 0, 0, 0], ["Nb", "2b", 0.5, 0, 0], ["Nb", "4e", 0.25, 0.25, 0], ["Nb", "4f", 0.25, 0.25, 0.5], ["Nb", "8n", 0, 0.2485, 0.2532], ["Nb", "8o", 0.2599, 0, 0.2501], ["W", "2c", 0.5, 0, 0.5], ["Au", "2d", 0, 0, 0.5]], "relaxed_in": "r²SCAN", "starting_structure": "a calculated one from the Alexandria database"}, "values": {"mean_charges_e": {"Nb": 0.17, "W": -0.83, "Au": -1.57}, "charges_of_unlike_sites_e": {"Nb1": 0.01, "Nb2": -0.07, "Nb3": 0.06, "Nb4": 0.46, "Nb5": 0.1, "Nb6": 0.25}, "mean_basin_volumes_Å3": {"Nb": 17.2, "W": 20.8, "Au": 22.5}}, "ground_state": {"method": "r²SCAN", "program": "our DFT code", "energy_above_hull_meV_per_atom": 15, "magnetic_order": "none"}, "run_times": {"this_property": ["Our DFT code, r²SCAN single point with Bader charges (16 atoms, 768 k-points): 20 s on 16 vCPUs (AMD EPYC)."]}}